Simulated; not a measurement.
{"formula": "Na2IrF6", "space_group": "P4_2/mnm", "property": "orbital make-up of the electronic states", "method": {"name": "r²SCAN, with Löwdin's projections of the states", "program": "our DFT code", "known_error": "In our tests on 61 crystals, our DFT code and VASP agreed within 0.05 eV on a centre and 1 point on a share nine times in ten, but another choice of orbitals often changes a share by 10 to 60% of itself, and typically moves a centre by 0.1 eV, or by 0.3 for an early metal's d and 0.7 for a metal's p."}, "notes": ["Our DFT code projects the states on free atoms' orbitals, made orthogonal by Löwdin's method, and our own script averages over energy, so counts and shares are approximate.", "A shell's centre is the mean energy of the middle 80% of its filled states, over all its element's atoms, and its marks are the means around their 10% and 90% points. Its count includes its share of the bonds, so a formally empty shell has one too.", "What a shell has below the lowest energy that is counted, as in the 2s bands of N, O and F, is left out, so its count can be short.", "Energies are from the valence-band top, and states are counted down to −12 eV. A shell may have gaps between its marks, so its centre is a mean and needn't be a level. Weight in a distant band can pull a mark far out, and the centre too.", "The shares of the highest filled and the lowest empty state are means over any states that are degenerate with them. Those within 0.3 eV can differ, since a flatter band nearby can outweigh that state.", "The rest of the states lies in shells that aren't named, such as most elements' outer s, or in no orbital, as between the atoms. Most metals' empty p shells aren't projected on, so their neighbours' counts and shares take in part of that weight.", "These states are calculated without spin–orbit coupling, which would split Ir 5d.", "The remaining notes are on the crystal's structure and ground state.", "The magnetic orders were compared without spin–orbit coupling, which is strong on Ir, and can change which is lowest.", "r²SCAN can choose the wrong magnetic order, or give one to a crystal that really has none."], "caution": "The crystal's structure or ground state is in some doubt; see the notes after the results.", "structure": {"cell": {"a": 4.983, "c": 10.082}, "sites": [["Na", "4e", 0, 0, 0.3338], ["Ir", "2a", 0, 0, 0], ["F", "4f", 0.2735, 0.2735, 0], ["F", "8j", 0.3155, 0.3155, 0.3549]], "relaxed_in": "r²SCAN", "starting_structure": "a calculated one from the Open Quantum Materials Database"}, "values": {"filled_shells": {"Ir 5d": {"electrons_per_atom": 6.4, "centre_eV": -3.34, "lower_mark_eV": -7.0, "upper_mark_eV": -0.2}, "F 2p": {"electrons_per_atom": 5.6, "centre_eV": -4.57, "lower_mark_eV": -6.6, "upper_mark_eV": -3.0}}, "shares_within_0.3_eV_of_the_valence_band_top_percent": {"Ir 5d": 68, "F 2p": 31, "the rest": 2}, "shares_within_0.3_eV_of_the_conduction_band_bottom_percent": {"Ir 5d": 72, "F 2p": 27, "the rest": 1}, "shares_of_the_highest_filled_state_percent": {"Ir 5d": 65, "F 2p": 34, "the rest": 1}, "shares_of_the_lowest_empty_state_percent": {"Ir 5d": 73, "F 2p": 25, "the rest": 2}, "other_spins_edge_below_the_valence_band_top_eV": 0.3, "other_spins_edge_above_the_conduction_band_bottom_eV": 2.68, "top_and_bottom_have_opposite_spins": false}, "ground_state": {"method": "r²SCAN", "program": "our DFT code", "energy_above_hull_meV_per_atom": 0, "magnetic_order": "ferromagnetic", "kind_of_order_is_decided_in_this_method": false}, "notes_on_the_results": {"notes": ["The remaining notes are on the crystal's structure and ground state.", "The magnetic order is undecided, since the lowest states are too close to rank with confidence.", "Without a U, the gap in r²SCAN of a compound with moments on an open d shell can be several times too narrow."]}, "run_times": {"this_property": ["Our DFT code, r²SCAN single point with density of states (18 atoms, 108 k-points, 726-point k-mesh for the density of states, spin-polarised): 22 s on 16 vCPUs (AMD EPYC)."]}}